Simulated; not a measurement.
{"formula": "PtCu2Au", "space_group": "Pmmm", "property": "relaxed structure and formation energy", "method": {"name": "r²SCAN", "program": "dft", "known_error": "On alloys and other crystals with few anions or none in our tests, it missed measured formation enthalpies by 0.05 eV per atom and volumes by 1.5% on average. Its competing phases and elements may have used any of our builds. Put on one zero, their energies agreed within 0.13 meV per atom in nine of ten, but about one magnetic run in fifty ended in another state."}, "notes": ["A learned potential took the relaxation's first steps, and DFT finished it. No distortion of lower symmetry was looked for, except any that an order of spins or orbitals brings, so the crystal may be unstable against one.", "The values with spin–orbit coupling rest on a further run, with no atom moved. All the others leave it out.", "The hull is built from a list of measured and predicted phases of these elements, in the same method. Most of those were relaxed by a learned potential and then loosely by DFT, which in a few left the potential's cell as it was.", "In our tests the cohesive energies of 22 transition metals missed by 0.4 eV per atom on average, and a compound carries its elements' errors in proportion.", "The states at the Fermi level are averaged over about 0.1 eV.", "The formation energy is relative to fcc Pt, fcc Cu and fcc Au."], "structure": {"cell": {"a": 2.827, "b": 3.509, "c": 5.629}, "sites": [["Pt", "1a", 0, 0, 0], ["Cu", "2t", 0.5, 0.5, 0.2393], ["Au", "1c", 0, 0, 0.5]], "relaxed_in": "r²SCAN", "before_relaxation": {"source": "a calculated one from the Alexandria database", "space_group": "Pmmm", "cell": {"a": 2.865, "b": 3.534, "c": 5.706}, "sites": [["Pt", "1a", 0, 0, 0], ["Cu", "2t", 0.5, 0.5, 0.2389], ["Au", "1c", 0, 0, 0.5]]}}, "values": {"formation_energy_eV_per_atom": -0.132, "energy_above_hull_meV_per_atom": 0, "cohesive_energy_eV_per_atom": 4.35, "band_gap_eV": 0.0, "states_at_fermi_level_per_eV_per_atom": 0.29, "unenhanced_sommerfeld_coefficient_mJ_per_K2_per_mol_of_atoms": 0.68, "density_g_per_cm3": 15.44, "volume_Å3_per_atom": 13.96, "magnetic_order": "none", "formation_energy_with_spin_orbit_eV_per_atom": -0.13, "band_gap_with_spin_orbit_eV": 0.0, "states_at_fermi_level_with_spin_orbit_per_eV_per_atom": 0.3, "dimensions_of_bonding": 3, "is_polar": false, "nearest_neighbours_Å": {"Pt–Cu": 2.62, "Cu–Au": 2.69}, "neighbours": {"Pt": "8 Cu at 2.62 Å, 2 Au at 2.81 Å and 2 Pt at 2.83 Å [cuboctahedron]", "Cu": "4 Pt at 2.62 Å, 4 Au at 2.69 Å and 4 Cu (1 at 2.69, 2 at 2.83 and 1 at 2.94 Å) [cuboctahedron]", "Au": "8 Cu at 2.69 Å, 2 Pt at 2.81 Å and 2 Au at 2.83 Å [cuboctahedron]"}, "lowest_mixture_of_other_formulas": [{"formula": "PtCu3Au2", "space_group": "Cmmm", "share_of_atoms": 0.75, "formation_energy_eV_per_atom": -0.112, "structure_is_from": "Alexandria"}, {"formula": "PtCu", "space_group": "R-3m", "share_of_atoms": 0.25, "formation_energy_eV_per_atom": -0.184, "structure_is_from": "the Materials Project"}], "energy_above_that_mixture_meV_per_atom": -2}, "notes_on_the_results": {"notes": ["Another structure of this formula, one from Alexandria in space group Cmmm, lies 3 meV per atom below the crystal, which counts as a tie, and has nearly the same volume.", "No lower state came from starting with parallel spins."]}, "run_times": {"relaxation_and_ground_state": ["The learned potential PET-MAD, first guess at the structure, which DFT may not use (4 atoms): 12 s on 4 vCPUs (AMD EPYC).", "r²SCAN single point, 4 runs (4 atoms): from 7 s (144 k-points, spin-polarised) to 18 s (560 k-points, spin-polarised, light settings) on 4 vCPUs (AMD EPYC), summing to 42 s.", "r²SCAN relaxation (4 atoms, 700 k-points, 6 steps): 15 s on 4 vCPUs (AMD EPYC).", "r²SCAN relaxation (4 atoms, 3,780 k-points, 6 steps): 18 s on 16 vCPUs (AMD EPYC).", "r²SCAN single point with band energies (4 atoms, 792 k-points, bands at 597 k-points): 15 s on 4 vCPUs (AMD EPYC).", "r²SCAN single point with density of states (4 atoms, 2,592 k-points): 50 s on 4 vCPUs (AMD EPYC).", "r²SCAN+SOC single point with density of states (4 atoms, 2,592 k-points): 55 s on 16 vCPUs (Intel Xeon).", "Together these used 28 vCPU-minutes."]}}